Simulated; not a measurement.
{"formula": "Cu2ZnInS4", "space_group": "I-42m", "property": "relaxed structure and formation energy", "method": {"name": "r²SCAN", "program": "dft", "known_error": "On compounds other than oxides and halides in our tests, it missed measured formation enthalpies by 0.06 eV per atom and volumes by 1.6% on average. Its competing phases and elements may have used any of our builds. Put on one zero, their energies agreed within 0.13 meV per atom in nine of ten, but about one magnetic run in fifty ended in another state."}, "notes": ["A learned potential took the relaxation's first steps, and DFT finished it. No distortion of lower symmetry was looked for, except any that an order of spins or orbitals brings, so the crystal may be unstable against one.", "The hull is built from a list of measured and predicted phases of these elements, in the same method. Most of those were relaxed by a learned potential and then loosely by DFT, which in a few left the potential's cell as it was.", "In our tests the cohesive energies of 22 transition metals missed by 0.4 eV per atom on average, and a compound carries its elements' errors in proportion.", "The states at the Fermi level are averaged over about 0.1 eV.", "Our list of phases has no other structure of this formula, so none was compared."], "structure": {"cell": {"a": 5.393, "c": 10.884}, "sites": [["Cu", "4d", 0, 0.5, 0.25], ["Zn", "2a", 0, 0, 0], ["In", "2b", 0, 0, 0.5], ["S", "8i", 0.2381, 0.2381, 0.1339]], "relaxed_in": "r²SCAN", "before_relaxation": {"source": "a calculated one from the Alexandria database", "space_group": "I-42m", "cell": {"a": 5.444, "c": 10.987}, "sites": [["Cu", "4d", 0, 0.5, 0.25], ["Zn", "2a", 0, 0, 0], ["In", "2b", 0, 0, 0.5], ["S", "8i", 0.2384, 0.2384, 0.1343]]}}, "values": {"formation_energy_eV_per_atom": -0.627, "energy_above_hull_meV_per_atom": 19, "cohesive_energy_eV_per_atom": 3.56, "band_gap_eV": 0.0, "states_at_fermi_level_per_eV_per_atom": 0.56, "unenhanced_sommerfeld_coefficient_mJ_per_K2_per_mol_of_atoms": 1.32, "density_g_per_cm3": 4.57, "volume_Å3_per_atom": 19.78, "magnetic_order": "none", "dimensions_of_bonding": 3, "is_polar": false, "nearest_neighbours_Å": {"Cu–S": 2.29, "Zn–S": 2.33, "In–S": 2.47}, "neighbours": {"Cu": "4 S at 2.29 Å [CuS₄ tetrahedron]", "Zn": "4 S at 2.33 Å [ZnS₄ tetrahedron, angles 103 to 113°]", "In": "4 S at 2.47 Å [InS₄ tetrahedron]", "S": "2 Cu at 2.29 Å, 1 Zn at 2.33 Å and 1 In at 2.47 Å"}, "shortest_distances_of_other_pairs_Å": {"Cu–Cu": 3.81, "Zn–In": 3.81, "Cu–Zn": 3.83, "Cu–In": 3.83}, "lowest_mixture_of_other_formulas": [{"formula": "Cu2InS3", "space_group": "Fdd2", "share_of_atoms": 0.75, "formation_energy_eV_per_atom": -0.535, "structure_is_from": "Alexandria"}, {"formula": "ZnS", "space_group": "F-43m", "share_of_atoms": 0.25, "formation_energy_eV_per_atom": -0.982, "structure_is_from": "the Materials Project"}], "energy_above_that_mixture_meV_per_atom": 19}, "notes_on_the_results": {"notes": ["Through its 4 S, Cu shares corners with 4 Cu (Cu–S–Cu 113°), 4 Zn and 4 In. Through its 4 S, Zn shares corners with 8 Cu and 4 In. Through its 4 S, In shares corners with 8 Cu and 4 Zn.", "The formation energy is relative to fcc Cu, hcp Zn, tetragonal In and orthorhombic S₈.", "No lower state came from starting with parallel or opposed spins. The first, coarse run had moments, which died in the relaxation."]}, "run_times": {"relaxation_and_ground_state": ["The learned potential PET-MAD, first guess at the structure, which DFT may not use (8 atoms): 14 s on 4 vCPUs (AMD EPYC).", "r²SCAN single point, 10 runs: from 7 s (8 atoms, 200 k-points, light settings) to 18 s (16 atoms, 100 k-points, spin-polarised, light settings) on 4 vCPUs (AMD EPYC), summing to 1.9 min.", "r²SCAN single point, 2 runs (16 atoms, 128 k-points, spin-polarised, light settings): 12 to 13 s each on 16 vCPUs (AMD EPYC).", "r²SCAN relaxation, 2 runs (8 atoms, 245 k-points, spin-polarised, 5 steps): 11 to 13 s each on 16 vCPUs (AMD EPYC).", "r²SCAN single point with band energies (8 atoms, 288 k-points, bands at 153 k-points): 30 s on 4 vCPUs (AMD EPYC).", "Together these used 24 vCPU-minutes."]}}